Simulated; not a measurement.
{"formula": "Sc4Ru2Cu", "space_group": "R-3m", "property": "orbital make-up of the electronic states", "method": {"name": "r²SCAN, with Löwdin's projections of the states", "program": "our DFT code", "known_error": "In our tests on 61 crystals, our DFT code and VASP agreed within 0.05 eV on a centre and 1 point on a share nine times in ten, but another choice of orbitals often changes a share by 10 to 60% of itself, and typically moves a centre by 0.1 eV, or by 0.3 for an early metal's d and 0.7 for a metal's p."}, "notes": ["Our DFT code projects the states on free atoms' orbitals, made orthogonal by Löwdin's method, and our own script averages over energy, so counts and shares are approximate.", "A shell's centre is the mean energy of the middle 80% of its filled states, over all its element's atoms, and its marks are the means around their 10% and 90% points. Its count includes its share of the bonds, so a formally empty shell has one too.", "Energies are from the Fermi level, and states are counted down to −12 eV, or −17 for Sc 3d. A shell may have gaps between its marks, so its centre is a mean and needn't be a level. Weight in a distant band can pull a mark far out, and the centre too.", "Densities of states are of both spins, and are converged to about 5%, except beside narrow peaks and in dips. Those at the Fermi level are averaged over about 0.1 eV, so beside a steep edge they take in its tail.", "The rest of the states lies in shells that aren't named, such as most elements' outer s, or in no orbital, as between the atoms. Most metals' empty p shells aren't projected on, so their neighbours' counts and shares take in part of that weight.", "The d shell of Sc is wide enough to take in part of the neighbours' states, so its weight in the filled states and at the Fermi level can be too high."], "structure": {"cell": {"a": 4.528, "c": 21.738}, "sites": [["Sc", "6c", 0, 0, 0.1284], ["Sc", "6c", 0, 0, 0.3794], ["Ru", "6c", 0, 0, 0.2538], ["Cu", "3a", 0, 0, 0]], "relaxed_in": "r²SCAN", "starting_structure": "a calculated one from the Alexandria database"}, "values": {"filled_shells": {"Sc 3d": {"electrons_per_atom": 1.8, "centre_eV": -1.86, "lower_mark_eV": -3.6, "upper_mark_eV": -0.4}, "Ru 4d": {"electrons_per_atom": 7.7, "centre_eV": -1.98, "lower_mark_eV": -3.1, "upper_mark_eV": -1.3}, "Cu 3d": {"electrons_per_atom": 9.7, "centre_eV": -3.45, "lower_mark_eV": -3.8, "upper_mark_eV": -2.2}}, "states_at_the_fermi_level_per_eV_per_atom": 0.68, "mean_states_per_eV_per_atom_in_ranges_from_the_fermi_level": {"−1.5 to 0 eV": 0.57, "−0.3 to 0 eV": 0.45, "0 to 0.3 eV": 0.63, "0 to 1.5 eV": 0.7}, "shares_at_the_fermi_level_percent": {"Sc 3d": 64, "Ru 4d": 11, "Cu 3d": 1, "the rest": 25}, "states_at_the_fermi_level_per_eV_per_atom_of_its_element": {"Sc 3d": 0.77, "Ru 4d": 0.25, "Cu 3d": 0.031}}, "ground_state": {"method": "r²SCAN", "program": "our DFT code", "energy_above_hull_meV_per_atom": 88, "magnetic_order": "none"}, "notes_on_the_results": {"notes": ["Within 1.5 eV of the Fermi level the density of states, per eV and atom and averaged over about 0.1 eV, is highest (0.94) at the lower end of that range. Within 1.5 eV of the Fermi level it is lowest (0.27) at −0.30 eV."]}, "run_times": {"this_property": ["Our DFT code, r²SCAN single point with density of states (7 atoms, 9×9×9 k-mesh, 17×17×17 k-mesh for the density of states): 16 s on 16 vCPUs (AMD EPYC)."]}}